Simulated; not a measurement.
{"formula": "IrAs3", "space_group": "Im-3", "property": "relaxed structure and ground state", "method": {"name": "RPBE", "program": "dft", "in_general": "The crystal is relaxed with density functional theory in a plane-wave PAW code, using RPBE, a GGA functional, with spin. DFT starts from a learned potential's guess (PET-MAD or PET-OMat) where that lies near the starting structure, and from the starting structure too where the guess goes far. A few collinear magnetic orders are tried wherever a moment survives, and the relaxation keeps the starting symmetry unless such an order lowers it. All this is at 0 K, for perfectly ordered crystals, without zero-point energy, spin–orbit coupling, a Hubbard U or long-range dispersion forces."}, "values": {"volume_Å3_per_atom": 20.1, "density_g_per_cm3": 8.61, "formation_energy_eV_per_atom": -0.351, "band_gap_eV": 0.0, "magnetic_order": "none"}, "structure": {"cell": {"a": 8.632}, "sites": [["Ir", "8c", 0.25, 0.25, 0.25], ["As", "24g", 0, 0.1458, 0.3479]], "relaxed_in": "RPBE", "starting_structure": "a measured one from the Crystallography Open Database", "before_relaxation": {"space_group": "Im-3", "cell": {"a": 8.467}, "sites": [["Ir", "8c", 0.25, 0.25, 0.25], ["As", "24g", 0, 0.1454, 0.3477]]}}, "measured": ["Measured at an unlisted temperature: a = 8.467 Å (Acta Chemica Scandinavica A 28, 99, 1974; COD 9016517). The relaxed volume is 6.0% larger. In the measured cell, the relaxed fractional coordinates put every atom within 0.01 Å of its measured place."], "notes_on_the_results": {"notes": ["Relaxed IrAs₃: space group Im-3, 16 atoms in the primitive cell, 20.10 Å³ per atom, 8.61 g/cm³", "Neighbours: Ir has 6 As at 2.49 Å [IrAs₆ octahedron, angles 84 to 96°]. As has 2 Ir at 2.49 Å and 2 As at 2.52 and 2.63 Å.", "Formation energy: −0.351 eV per atom, from fcc Ir (space group Fm-3m) and grey As (space group R-3m).", "Magnetism: no moments survive from a start with parallel spins.", "Band gap (RPBE): none, or under 0.05 eV, as the valence and conduction bands touch or nearly do. They are at most 0.01 eV apart, and the search goes no further. The density of states at the Fermi level, averaged over about 0.1 eV, is under 0.02 per eV per atom."]}, "run_times": {"this_calculation": ["RPBE single point, 4 runs (16 atoms): from 6 s (5×5×5 k-mesh, light settings) to 28 s (256 k-points) on 4 vCPUs, summing to 59 s.", "RPBE relaxation, 2 runs (16 atoms): 20 s (5×5×5 k-mesh, 2 steps) and 32 s (4×4×4 k-mesh, 5 steps) on 4 vCPUs (Intel Xeon).", "RPBE single point with band energies, 2 runs (16 atoms, 6×6×6 k-mesh): 7 s (bands at 59 k-points) and 22 s (bands at 151 k-points) on 16 vCPUs.", "RPBE single point with band energies (16 atoms, 6×6×6 k-mesh, bands at 2 k-points): 18 s on 4 vCPUs (Intel Xeon).", "Together these used 16 vCPU-minutes."]}}